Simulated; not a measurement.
{"material": "amorphous Sb₃₂Se₆₈", "nominal_atomic_percent": {"Sb": 32.0, "Se": 68.0}, "how_its_cells_were_made": "A learned potential (a NEP) cooled 6 melts of about 100 atoms (starting temperature 1200 K) at 0.7 to 6.3 K/ps, under 0.3 GPa, and another, PET-MAD, annealed them. VASP, in r²SCAN+rVV10 without spin, then relaxed each glass's atoms and volume at 0 K. The melts were cooled under a load, which was chosen to bring six trial glasses near their measured densities. So fast a quench leaves more disorder than a real glass has, and the composition may really crystallise or unmix.", "cell": "Number 5 of 6. One cell's values scatter about the glass's.", "atoms_in_the_cell": {"Sb": 32, "Se": 68}, "structure": {"method": "A learned potential's quench, last relaxed in r²SCAN+rVV10 by our DFT code.", "cubic_cell_side_angstrom": 14.359, "positions_angstrom": {"Sb": [[9.97, 10.05, 13.37], [9.23, 2.23, 12.34], [4.89, 5.47, 10.83], [9.72, 6.06, 13.13], [14.03, 0.51, 8.29], [2.62, 9.72, 12.32], [12.52, 4.52, 0.98], [4.32, 3.19, 3.93], [2.96, 2.85, 9.06], [0.13, 3.51, 11.57], [14.19, 2.84, 4.0], [0.09, 12.64, 2.74], [4.61, 0.97, 0.97], [7.23, 14.32, 4.22], [8.72, 7.83, 6.09], [12.17, 12.03, 5.98], [4.62, 11.74, 9.51], [10.11, 13.05, 10.35], [11.04, 3.34, 9.7], [2.28, 13.81, 11.26], [13.47, 8.94, 3.12], [4.62, 5.63, 7.0], [5.59, 7.13, 3.53], [7.37, 12.75, 0.19], [5.29, 9.9, 6.09], [7.95, 9.91, 9.25], [11.53, 5.76, 4.86], [10.29, 2.2, 4.41], [12.87, 7.76, 12.13], [6.31, 8.73, 14.29], [1.81, 12.05, 6.54], [5.39, 4.77, 0.3]], "Se": [[11.94, 10.24, 11.25], [9.41, 14.09, 1.32], [11.02, 8.05, 3.65], [0.61, 5.41, 0.51], [2.33, 4.95, 5.8], [7.45, 9.11, 4.26], [13.83, 5.44, 3.52], [1.55, 10.77, 3.67], [13.38, 11.64, 12.62], [14.28, 0.55, 10.91], [5.32, 3.25, 8.11], [13.57, 7.28, 6.91], [11.11, 6.39, 10.87], [2.5, 5.38, 9.66], [12.93, 8.71, 8.66], [3.32, 3.02, 13.63], [1.95, 2.76, 6.6], [3.69, 7.96, 5.24], [4.5, 9.5, 1.92], [9.86, 4.52, 3.28], [13.84, 13.88, 5.0], [1.15, 13.74, 13.7], [11.24, 0.95, 8.74], [6.62, 8.08, 7.82], [2.38, 14.06, 8.2], [2.94, 12.73, 0.53], [4.67, 2.98, 11.69], [11.7, 12.66, 14.0], [11.9, 7.87, 0.14], [6.79, 11.9, 8.02], [5.83, 13.06, 2.46], [5.15, 0.01, 5.85], [13.54, 4.03, 9.2], [7.02, 0.93, 13.0], [8.42, 11.75, 11.99], [4.25, 11.65, 13.21], [8.44, 8.16, 12.26], [0.32, 8.22, 10.17], [7.9, 4.5, 12.03], [3.77, 12.65, 4.86], [2.57, 8.29, 1.19], [5.38, 9.74, 10.88], [4.21, 6.61, 13.07], [8.18, 10.36, 1.18], [1.47, 11.39, 10.64], [10.03, 13.52, 6.32], [12.35, 2.84, 5.85], [8.62, 12.2, 4.88], [13.24, 12.36, 8.35], [0.57, 6.07, 12.64], [6.33, 14.34, 10.87], [12.26, 3.28, 12.92], [8.76, 2.56, 6.53], [12.25, 11.26, 2.69], [6.47, 5.16, 5.2], [9.61, 4.4, 7.7], [0.15, 9.01, 5.53], [12.94, 2.08, 1.89], [2.7, 1.46, 2.61], [7.37, 6.67, 1.11], [6.3, 2.6, 2.31], [1.05, 9.77, 0.1], [8.29, 0.54, 9.69], [3.23, 10.13, 7.91], [9.13, 1.98, 0.69], [9.96, 9.7, 7.39], [11.18, 14.33, 12.38], [3.69, 5.26, 2.32]]}}, "density": {"method": "The volume that VASP's r²SCAN+rVV10 gave after the learned potential's quench.", "known_error": "It was about 4% under the measured density in 32 chalcogenide glasses and films.", "g_per_cm3": 5.2}, "thermal_conductivity": {"method": "Calculated by the harmonic theory of Allen and Feldman, in r²SCAN+rVV10 without spin, by our plane-wave PAW DFT code. That relaxed the cell's atoms again at its volume, to 0.003 eV/Å, and found its force constants by perturbation theory, at 300 eV and Γ. They were interpolated to 4×4×4 wavevectors. The long-ranged forces of the Born charges are left out in this cell, where the filled and empty levels at that k-point, which may be a defect's, lie within 0.5 eV, and the levels there are smeared by 0.05 eV. A mode's diffusivity sums its couplings to the others by the heat flux, and we gave that sum's delta function a Gaussian's standard deviation of 0.34 meV, which is four spacings of the lower half of the modes. The modes have Bose–Einstein statistics, and the structure is frozen at every temperature. Anharmonicity, the long free paths of sound waves, any electrons' heat and a film's interfaces are left out.", "known_error": "It usually reads low, and it failed its check on changes. For about 35 chalcogenide glasses and films at room temperature, it gave a median of about 0.75 of the measured value, and 0.6 to 1.15 for eight in ten. Most bulk selenides read about 0.7, as did Ge₂Sb₂Te₅, the best-measured film, while one laboratory's films and two Te-rich glasses mostly read high. It followed the changes among bulk Ge–Ga–Se glasses, but among like tellurides it did worse than assuming none. Other temperatures are unchecked, and many such glasses soften or crystallise below 600 K.", "at_300_k_w_per_m_k": 0.163, "along_x_y_and_z_at_300_k_w_per_m_k": [0.149, 0.165, 0.174], "by_temperature_w_per_m_k": {"100 K": 0.146, "150 K": 0.156, "200 K": 0.16, "250 K": 0.162, "300 K": 0.163, "400 K": 0.164, "500 K": 0.164, "600 K": 0.165}}, "notes_on_the_results": {"remarks": ["2 of the 6 melts showed Bragg peaks at first, and ended amorphous only when cooled again, faster."]}, "run_times": ["r²SCAN+rVV10 relaxation, perturbation theory and Allen–Feldman sums in our DFT code (100 atoms): 1,045 s on 16 vCPUs (AMD EPYC)."]}